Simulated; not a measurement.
{"material": "amorphous La₂Si₂O₇", "defect": "N in place of O", "method": "These results are calculated by density functional theory, in the hybrid HSE06 unless a key names another functional. The film is modelled by 6 periodic cells, with no surface, which were chosen from 8 for a low energy, a wide gap and few dangling bonds. First the learned potential PET-MAD-S 1.6 quenched them from the melt at about 70 K/ps, with springs to keep hot anions from pairing. r²SCAN then aged each by keeping whichever of over 100 local disturbances lowered it, and r²SCAN+rVV10 relaxed it to zero stress. Plain r²SCAN then relaxed its atoms once more. Each site is a random O atom of a cell. The film only relaxes about the defect, and isn't melted or annealed with it, so an impurity that was there during growth may be bonded otherwise. Our plane-wave PAW DFT code relaxed each charge at fixed volume and spin, first in r²SCAN (500 eV) from distorted starts and from the neighbouring charges' structures, and then in HSE06 (450 eV) from the best of those, at Γ. Spin–orbit coupling and zero-point motion are left out. Charged cells have Kumagai and Oba's correction, and vertical levels that of Gake et al., both in our own code, with the film's dielectric constants from perturbation theory in r²SCAN, at Γ in one to three of its cells.", "known_error": "In our tests, mostly on vacancies, H and main-group guests in oxides and nitrides, a site's thermodynamic level in HSE06 moved by 0.05 eV in VASP at the same structures (root mean square), by 0.2 in a cell four times as large, and by 0.2 with 60% more starts, which moved a mean of six sites by 0.1. Most hardly moved, and a few by 1 eV or more. Those starts moved HSE06's vertical levels by 0.4 eV, and formation energies in both HSE06 and r²SCAN by 0.2, apart from two sites in Si₃N₄. Where we compared them, HSE06's gaps of such cells lay from about 1.5 eV under measured ones (SiO₂ and AlN) to about 1 over (Nb₂O₅), so whether a level near an edge is in a real film's gap isn't settled.", "check_against_measurements": "In HSE06, eleven vertical levels in amorphous oxides were 0.9 eV from measured absorption, photoemission and detrapping energies (root mean square), which misses our bar of 0.6, though an absorption also has the attraction that these leave out. The error in a change was 1.2 eV, against 2.1 for predicting none. HSE06's thermodynamic levels in two silicate glasses failed against redox potentials in melts: under 80% of pairs were in order, and changes were worse than predicting none. A melt compensates each charge and these cells don't, and the errors follow the defect's charge, by about 1 eV for each unit.", "definitions": "A level is the Fermi level at which two relaxed charges are equal in energy, whatever barrier lies between them. A vertical level keeps the atoms of its first charge, and has no attraction between electron and hole. Each method's edges are its own highest filled and lowest empty levels of the same cell with nothing added. They can be tail states, and they and the film's own traps can lie on the miscoordinated atoms that a fast quench leaves. U is the level at which a charge gains an electron less that at which it loses one. It is given only at sites where every carrier is on or beside the defect, so its mean needn't be the difference of the mean levels. A carrier counts as spread if under about half of it lies in a sphere of 15 atoms' volume. So small a cell can't hold a shallow, hydrogen-like state. A state with no unpaired electron is spin-restricted. Each method has its own state of each charge, which is the lowest that it found, except that one with a spread carrier has to be 0.7 eV lower to count, and one with a carrier trapped elsewhere 0.5 eV. Charges that weren't tried can be lower, as the film itself can trap further carriers. A bond is any contact within 0.45 Å of the covalent radii's sum that no third atom bridges at over 80°. Formation energies have the Fermi level at the method's own valence edge, and exchange atoms with N₂ molecules and O₂ molecules. They leave out what the glass itself gained, where undoing the defect shows a gain. An atom's spin or share is that in its Voronoi cell.", "charges_tried": ["+1", "0", "−1"], "site": "6 of 6", "place_angstrom": [6.24, 9.87, 10.7], "bonds_of_the_O_that_was_there_in_r2scan": "Si at 1.61, La at 2.30, La at 2.50 Å", "the_host_cells_atoms_by_number_of_bonds_in_r2scan": {"La": {"6": 3, "7": 9, "8": 8}, "O": {"2": 5, "3": 45, "4": 20}, "Si": {"4": 20}}, "structure_before_relaxing_made_from_the_r2scan_host": {"lattice_angstrom": [[11.977, -0.311, 0.285], [-0.309, 11.547, -0.32], [0.277, -0.315, 11.584]], "positions_angstrom": {"La1": [6.48, 7.74, 9.42], "La2": [6.66, 2.02, 5.07], "La3": [6.73, 9.96, 1.28], "La4": [5.47, 8.17, 4.59], "La5": [9.79, 0.38, -0.18], "La6": [0.75, 9.2, 0.28], "La7": [9.28, 1.43, 8.03], "La8": [9.36, 7.27, 3.29], "La9": [0.95, -0.21, 9.03], "La10": [10.35, 4.17, 1.32], "La11": [0.18, 10.12, 3.99], "La12": [3.38, 5.8, 7.99], "La13": [4.55, 1.27, 8.06], "La14": [1.19, 6.81, 2.99], "La15": [9.71, 8.81, 7.21], "La16": [10.14, 1.26, 3.69], "La17": [2.3, 3.26, 2.92], "La18": [10.43, 4.46, 5.61], "La19": [10.85, 5.68, 9.47], "La20": [4.13, 1.22, 0.53], "O21": [10.9, 0.72, 9.35], "O22": [4.3, 6.11, 5.93], "O23": [7.11, 6.42, 4.7], "O24": [6.88, 0.84, 7.22], "O25": [5.88, 3.31, 6.88], "O26": [1.76, 9.28, 9.64], "O27": [8.2, 0.31, 10.0], "O28": [4.76, 9.42, 2.6], "O29": [12.27, -0.19, 2.82], "O30": [9.47, 3.77, 10.65], "O31": [1.03, 2.46, 6.84], "O32": [11.06, 7.54, 11.03], "O33": [10.6, 5.21, 3.43], "O34": [10.61, 9.65, 9.42], "O35": [6.36, 10.16, 8.28], "O36": [7.37, 7.7, 7.06], "O37": [9.0, 10.79, 2.36], "O38": [4.6, 4.47, 3.8], "O39": [3.07, 10.6, 7.9], "O40": [2.05, 1.42, 4.75], "O41": [12.03, 2.73, 4.66], "O42": [4.12, 8.09, 8.87], "O43": [1.0, 4.77, 1.53], "O44": [1.9, 1.77, 1.2], "O45": [6.54, 0.85, 1.4], "O46": [1.96, 8.95, 2.43], "O47": [4.11, 1.54, 3.18], "O48": [1.06, 5.03, 7.97], "O49": [8.48, 10.72, 6.93], "O50": [2.17, 5.01, 4.57], "O51": [11.52, 7.1, 7.72], "O52": [6.55, 3.22, 2.64], "O53": [7.26, 5.24, 10.86], "O54": [7.47, 9.0, 3.43], "O55": [11.27, 1.8, 1.48], "O56": [9.02, 2.71, 5.3], "O57": [3.42, 3.42, 8.47], "O58": [4.2, 3.59, 1.38], "O59": [4.5, 0.99, 5.71], "O60": [8.79, 9.69, -0.13], "O61": [8.8, 2.25, 1.72], "O62": [9.44, 6.7, 5.76], "O63": [9.03, 7.57, 9.39], "O64": [5.59, 0.6, 10.04], "O65": [7.43, 3.43, 8.99], "O66": [1.95, 6.67, 11.94], "O67": [12.51, -0.58, 11.76], "O68": [2.17, 8.09, 7.31], "O69": [0.2, 9.83, 6.65], "O70": [2.98, 1.52, 10.12], "O71": [0.68, 7.87, 5.06], "O72": [5.75, 5.52, 8.5], "O73": [10.85, 3.44, 7.93], "O74": [9.69, 9.52, 4.64], "O75": [3.6, 6.93, 3.56], "O76": [2.86, 10.77, 3.8], "O77": [0.92, 2.81, 9.33], "O78": [5.92, 5.64, 1.75], "O79": [5.99, 10.03, 5.71], "O80": [2.6, 4.29, 10.76], "O81": [3.07, 10.71, 0.98], "O82": [12.04, 4.78, 11.23], "O83": [7.89, 5.05, 6.98], "O84": [8.52, 6.01, 1.39], "O85": [11.41, 8.09, 2.69], "O86": [8.15, 0.09, 4.7], "O87": [11.52, 0.4, 5.7], "O88": [6.63, 7.78, 0.38], "O89": [7.19, 2.75, 11.6], "Si90": [0.62, 1.9, 5.38], "Si91": [2.9, 9.1, 8.48], "Si92": [7.22, 2.29, 1.43], "Si93": [6.64, 4.35, 7.83], "Si94": [7.87, 3.77, 10.53], "Si95": [0.68, 8.25, 6.63], "Si96": [6.78, -0.47, 9.98], "Si97": [7.84, 6.48, 6.12], "Si98": [3.25, 9.93, 2.38], "Si99": [8.46, 10.24, 3.81], "Si100": [5.3, 4.27, 2.32], "Si101": [7.05, 6.28, 0.76], "Si102": [0.5, 1.01, 1.19], "Si103": [1.53, 5.15, 11.66], "Si104": [9.93, 8.52, 10.4], "Si105": [0.46, 3.54, 7.94], "Si106": [3.66, 5.65, 4.53], "Si107": [6.85, 10.77, 6.81], "Si108": [3.55, 0.76, 4.46], "Si109": [2.51, 3.01, 9.75], "N110": [6.24, 9.87, 10.7]}}, "gap_in_hse06_ev": 5.77, "gap_in_r2scan_ev": 4.46, "levels": [{"charges": "+1/0", "above_valence_edge_in_hse06_ev": 2.21, "below_conduction_edge_in_hse06_ev": 3.55, "above_valence_edge_in_r2scan_ev": 1.29}, {"charges": "0/−1", "above_valence_edge_in_hse06_ev": 2.36, "below_conduction_edge_in_hse06_ev": 3.41, "above_valence_edge_in_r2scan_ev": 1.56}], "vertical_levels": [{"from_charge": "0", "to_charge": "+1", "above_valence_edge_in_hse06_ev": 0.07, "below_conduction_edge_in_hse06_ev": 5.69}, {"from_charge": "0", "to_charge": "−1", "above_valence_edge_in_hse06_ev": 3.75, "below_conduction_edge_in_hse06_ev": 2.02}, {"from_charge": "−1", "to_charge": "0", "above_valence_edge_in_hse06_ev": 1.07, "below_conduction_edge_in_hse06_ev": 4.69}], "u_by_charge_in_hse06_ev": {"0": 0.15}, "states_in_hse06": [{"charge": "+1", "unpaired_electrons": 0, "carriers": "on or beside the defect", "lowest_of_the_charges_tried_at_fermi_levels": "below 2.21 eV", "formation_energy_in_hse06_ev": 3.53, "formation_energy_in_r2scan_ev": 4.36, "correction_included_in_hse06_ev": 0.1, "bonds_of_the_added_N": "O at 1.47, Si at 1.73, La at 2.46, La at 2.54 Å", "new_bonds_between_anions": ["O60–N110 at 1.47 Å"], "other_minima": [{"uncorrected_energy_over_this_in_hse06_ev": 0.81, "unpaired_electrons": 2}], "unpaired_electrons_tried_in_either_method": [0, 2], "starts": {"HSE06": 2, "r²SCAN": 16}, "largest_force_ev_per_angstrom": 0.017, "relaxed_positions_of_atoms_that_moved_over_0.15_angstrom": {"La3": [6.49, 9.97, 1.38], "La4": [5.5, 8.04, 4.69], "La5": [9.87, 0.66, -0.43], "La6": [0.55, 9.15, 0.27], "La7": [9.41, 1.31, 7.64], "La13": [4.68, 1.18, 8.2], "O21": [11.02, 0.75, 9.16], "O27": [8.34, 0.54, 9.71], "O28": [4.75, 9.22, 2.81], "O29": [12.1, -0.23, 2.78], "O31": [0.98, 2.59, 6.73], "O32": [10.72, 7.75, 11.23], "O37": [8.88, 10.71, 2.28], "O44": [1.93, 1.58, 1.3], "O46": [1.96, 9.1, 2.28], "O47": [4.17, 1.62, 3.39], "O49": [8.43, 10.58, 6.88], "O59": [4.36, 0.97, 5.88], "O60": [8.33, 9.94, -0.46], "O64": [5.75, 0.35, 10.26], "O70": [3.14, 1.59, 10.21], "O81": [3.69, 10.71, 1.08], "Si96": [7.09, -0.46, 9.91], "Si104": [9.74, 8.61, 10.31], "N110": [7.25, 9.73, 10.55]}}, {"charge": "0", "unpaired_electrons": 1, "carriers": "on or beside the defect", "lowest_of_the_charges_tried_at_fermi_levels": "above 2.21 eV and below 2.36 eV", "formation_energy_in_hse06_ev": 5.75, "formation_energy_in_r2scan_ev": 5.65, "bonds_of_the_added_N": "Si at 1.71, La at 2.35, La at 2.53 Å", "atoms_with_most_spin": [{"atom": "N110", "spin": 0.85}], "unpaired_electrons_tried_in_either_method": [1], "starts": {"HSE06": 2, "r²SCAN": 13}, "largest_force_ev_per_angstrom": 0.024}, {"charge": "−1", "unpaired_electrons": 0, "lowest_of_the_charges_tried_at_fermi_levels": "above 2.36 eV", "formation_energy_in_hse06_ev": 8.11, "formation_energy_in_r2scan_ev": 7.21, "correction_included_in_hse06_ev": 0.12, "bonds_of_the_added_N": "Si at 1.65, La at 2.24, La at 2.36 Å", "unpaired_electrons_tried_in_either_method": [0], "starts": {"HSE06": 1, "r²SCAN": 8}, "largest_force_ev_per_angstrom": 0.035, "relaxed_positions_of_atoms_that_moved_over_0.15_angstrom": {"La1": [6.42, 7.89, 9.52], "N110": [6.1, 9.87, 10.76]}}]}